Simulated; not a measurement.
{"formula": "FeSO3", "space_group": "R-3", "property": "a calculation that gave no result", "of": {"calculation": "magnetocrystalline anisotropy", "settings": {"functional": "r2SCAN", "self-consistent": false}}, "method": {"name": "magnetocrystalline anisotropy, for the crystal as relaxed in r²SCAN+U (U = 2.5 eV on Fe)", "program": "dft"}, "notes": ["The remaining notes are on the crystal's structure and ground state.", "In our tests on oxides, the gap in r²SCAN with a U missed measured ones by 0.5 eV on average, and was about as often too wide as too narrow.", "r²SCAN+U can choose the wrong magnetic order, or give one to a crystal that really has none."], "caution": "The crystal's structure or ground state is in some doubt; see the notes after the results.", "structure": {"cell": {"a": 12.799, "c": 7.811}, "sites": [["Fe", "18f", 0.0481, 0.2729, 0.0869], ["S", "18f", 0.0122, 0.1696, 0.6943], ["O", "18f", 0.017, 0.7328, 0.3674], ["O", "18f", 0.0377, 0.856, 0.1201], ["O", "18f", 0.0903, 0.8507, 0.7222]], "relaxed_in": "r²SCAN+U (U = 2.5 eV on Fe)", "starting_structure": "a measured one from the Crystallography Open Database"}, "ground_state": {"method": "r²SCAN+U", "program": "dft", "energy_above_hull_meV_per_atom": 83, "magnetic_order": "antiferromagnetic"}, "notes_on_the_results": {"notes": ["The anisotropy is not settled, since the spins' response to spin–orbit coupling comes out unstable. An unstable response may be the method's fault, or the calculated collinear order may be no minimum.", "The remaining notes are on the crystal's structure and ground state.", "One compound that might be among its lowest competing phases, Fe₇S₈ (from the Materials Project, space group P3_121, with 45 atoms in its primitive cell), went uncalculated, so the energy above the hull may be too low."]}, "run_times": {"this_calculation": ["r²SCAN single point with force-theorem magnetic anisotropy, stopped by an error, 3 runs (30 atoms, 3×3×3 k-mesh, spin-polarised): 56 to 83 s each on 16 vCPUs (AMD EPYC), summing to 3.3 min."]}}